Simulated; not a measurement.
{"formula": "Pd4SnTe5", "space_group": "C2/m", "property": "Mössbauer parameters", "of": {"nucleus": "119Sn"}, "method": {"name": "r²SCAN+rVV10", "program": "dft", "known_error": "In our tests its isomer shifts missed 27 measured ones by 0.12 mm/s on average, and its splittings were typically a quarter off, and too large for tin(II)."}, "notes": ["The parameters are for atoms at rest. Velocities are for the γ ray of 23.87 keV. The splitting has the sign of eQVzz, for the excited level's tabulated quadrupole moment Q of −132 mb (Stone, IAEA, INDC(NDS)-0833, 2021).", "The isomer shift is against CaSnO₃ or SnO₂, from the density at the nucleus by a straight line that is fitted to the measured shifts of 27 sites. How well it ranks similar crystals hasn't been tested.", "Spin–orbit coupling is left out, which can move the gradients at and beside Sn and Te. In our tests it moved some heavy elements' by next to nothing, and Bi's in Bi₂Se₃ by over half."], "structure": {"cell": {"a": 17.206, "b": 3.996, "c": 7.462, "beta": 103.93}, "sites": [["Pd", "4i", 0.1642, 0, 0.0961], ["Pd", "4i", 0.4957, 0, 0.753], ["Sn", "2a", 0, 0, 0], ["Te", "2c", 0, 0, 0.5], ["Te", "4i", 0.3364, 0, 0.6703], ["Te", "4i", 0.3433, 0, 0.1436]], "relaxed_in": "r²SCAN+rVV10", "starting_structure": "a calculated one from the Alexandria database"}, "values": {"sites": {"Sn": {"isomer_shift_mm_per_s": 2.21, "quadrupole_splitting_mm_per_s": 0.8, "Vzz_1e21_V_per_m2": -9.0, "asymmetry": 0.64, "Vzz_axis": "along b"}}}, "ground_state": {"method": "r²SCAN+rVV10", "program": "dft", "energy_above_hull_meV_per_atom": 100, "magnetic_order": "none"}, "notes_on_the_results": {"notes": ["By Löwdin's projections, Sn's valence shell holds 1.57 s and 2.38 p electrons, of which the p orbital along the axis of Vzz holds 0.86 electrons, and the two across it 0.76 each on average. These counts move charge from anions to cations, so they compare only between sites with like neighbours, and to about 0.03 electron. In our tests an imbalance of under 0.2 electron followed the gradient poorly. In a few test crystals an s electron was worth about +3.6 mm/s of shift, and a p electron −0.4."]}, "run_times": {"this_property": ["r²SCAN+rVV10 single point with electric field gradients, 2 runs (10 atoms): 22 s (756 k-points) and 51 s (1,617 k-points) on 16 vCPUs (Intel Xeon).", "r²SCAN+rVV10 single point (10 atoms, 405 k-points): 22 s on 16 vCPUs (Intel Xeon).", "Together these used 25 vCPU-minutes."]}}